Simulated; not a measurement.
{"formula": "Sc3Mg2Cu2", "space_group": "Cmmm", "property": "a calculation that gave no result", "of": {"calculation": "magnetocrystalline anisotropy", "settings": {"functional": "r2SCAN", "self-consistent": false}}, "method": {"name": "magnetocrystalline anisotropy, for the crystal as relaxed in r²SCAN", "program": "dft"}, "caution": "The crystal's structure or ground state is in some doubt; see the notes after the results.", "structure": {"cell": {"a": 4.22, "b": 20.111, "c": 3.293}, "sites": [["Sc", "2a", 0, 0, 0], ["Sc", "4i", 0, 0.1759, 0], ["Mg", "4j", 0, 0.4167, 0.5], ["Cu", "4j", 0, 0.2829, 0.5]], "relaxed_in": "r²SCAN", "starting_structure": "a calculated one from the Alexandria database"}, "ground_state": {"method": "r²SCAN", "program": "dft", "energy_above_hull_meV_per_atom": 38, "magnetic_order": "ferromagnetic", "kind_of_order_is_decided_in_this_method": false}, "notes_on_the_results": {"notes": ["The anisotropy is not settled, since the spins' response to spin–orbit coupling could not be solved.", "The remaining notes are on the crystal's structure and ground state.", "The magnetic order is undecided, since the lowest states are too close to rank with confidence. DFT often gives a metal weak moments that the real one lacks, so this one's may not be real."]}, "run_times": {"this_calculation": ["r²SCAN single point with force-theorem magnetic anisotropy, stopped by an error (7 atoms, 324 k-points, spin-polarised): 34 s on 16 vCPUs (AMD EPYC)."]}}